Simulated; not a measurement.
{"formula": "OsTe2", "space_group": "Pnnm", "property": "Mössbauer parameters", "of": {"nucleus": "189Os"}, "method": {"name": "r²SCAN", "program": "dft", "known_error": "These runs use's own PAW data, which differ from the ground state's."}, "notes": ["The parameters are for atoms at rest. Velocities are for the γ ray of 36.2 keV. The coupling is eQVzz, for the ground level's tabulated quadrupole moment Q of +860 mb (Stone, IAEA, INDC(NDS)-0833, 2021).", "The isomer shift is against a source of ¹⁸⁹Ir, from the density at the nucleus by a straight line that is fitted to the measured shifts of 5 sites. So few sites, none of them in an alloy, make the known error itself unsure, and three of them are complex ions, which we calculated in salts of our own choice. We haven't compared this nucleus's calculated couplings with measured ones.", "Spin–orbit coupling is left out, which can move the gradients at and beside Os and Te. In our tests it moved some heavy elements' by next to nothing, and Bi's in Bi₂Se₃ by over half."], "caution": "The crystal's structure or ground state is in some doubt; see the notes after the results.", "values": {"sites": {"Os": {"isomer_shift_mm_per_s": 0.96, "quadrupole_coupling_mm_per_s": -7.62, "Vzz_1e21_V_per_m2": -10.7, "asymmetry": 0.65, "Vzz_axis": "along c"}}}, "structure": {"cell": {"a": 5.32, "b": 6.436, "c": 4.072}, "sites": [["Os", "2a", 0, 0, 0], ["Te", "4g", 0.2224, 0.367, 0]], "relaxed_in": "r²SCAN", "starting_structure": "a calculated one from the Materials Cloud three-dimensional crystals database, as copied in the data set Massive Atomic Diversity"}, "ground_state": {"method": "r²SCAN", "program": "dft", "energy_above_hull_meV_per_atom": 0, "magnetic_order": "none"}, "notes_on_the_results": {"notes": ["By Löwdin's projections in the DFT code, Os's d orbitals hold 7.37 electrons, and dxy + dx²−y² − (dxz + dyz)/2 − dz² is −0.04, with z along the axis of Vzz. These counts move charge from anions to cations, so they compare only between sites with like neighbours, and to about 0.03 electron. A positive imbalance makes Vzz more positive, but uneven p orbitals, which aren't counted, often outweigh it.", "The remaining notes are on the crystal's structure and ground state.", "Without spin–orbit coupling, a narrow gap in r²SCAN of a compound of Sb, Te, Hg or Tl can be too wide as well as too narrow."]}, "run_times": {"this_property": ["r²SCAN single point with electric field gradients (6 atoms, 280 k-points): 8 s on 4 vCPUs (Intel Xeon).", "r²SCAN single point (6 atoms, 280 k-points): 9 s on 4 vCPUs (AMD EPYC).", "Together these used 68 vCPU-seconds."]}}